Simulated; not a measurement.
{"formula": "BiMgIrO6", "space_group": "P-31c", "property": "electronic permittivity and Born charges", "method": {"name": "HSE06 perturbation theory, with the ions held, on the structure from r²SCAN, in its magnetic order", "program": "dft", "known_error": "In our tests of HSE06 on 15 magnetic insulators, beside four in which it gave no value or didn't finish, the electronic permittivity was typically 6% from the measured one, and no crystal's mean error was much over 10%, except in two compounds of Eu, whose values were 20 and 51% too high, but no tested crystal had a moment on a 4d or 5d metal."}, "notes": ["The indices and the reflectance, at normal incidence, hold well below the gap and above the vibrations, and the polarisability is by Clausius and Mossotti's relation. A single permittivity is a mean over directions, and the single index and the reflectance follow from the mean electronic permittivity. The principal indices are listed lowest first, and the birefringence is their spread.", "Tensors have x along a and y in the plane of a and b, and a Born tensor is that of the atom at its site's listed position, with a row for each direction of the field.", "The structure's stability wasn't tested in HSE06.", "The remaining notes are on the crystal's structure and ground state.", "The ground state's two gaps alone don't show whether spin–orbit coupling has inverted the bands.", "With spin–orbit coupling a gap in r²SCAN is usually too narrow, unless the bands are inverted, so it needn't be nearer the real one than the gap without.", "The magnetic orders were compared without spin–orbit coupling, which is strong on Ir, and can change which is lowest.", "r²SCAN can choose the wrong magnetic order, or give one to a crystal that really has none."], "caution": "Some of these results are doubtful; see the notes after them.", "values": {"electronic_permittivity": 23.3, "refractive_index": 4.83, "principal_refractive_indices": [2.227, 5.705, 5.705], "birefringence": 3.478, "reflectance_below_the_gap": 0.432, "electronic_polarisability_Å3_per_formula_unit": 22.7, "electronic_permittivity_tensor": [[32.5, 0, 0], [0, 32.5, 0], [0, 0, 4.96]], "born_charges_e": [{"site": "Bi", "mean": 5.43, "tensor": [[7.04, 0, 0], [0, 7.04, 0], [0, 0, 2.2]]}, {"site": "Mg", "mean": 3.61, "tensor": [[3.87, -1.35, 0], [1.35, 3.87, 0], [0, 0, 3.09]]}, {"site": "Ir", "mean": 12.12, "tensor": [[15.9, 0, 0], [0, 15.9, 0], [0, 0, 4.56]]}, {"site": "O", "mean": -3.53, "tensor": [[-3.2, -1.74, -0.67], [-1.85, -5.74, -1.64], [-0.22, -0.95, -1.64]]}]}, "structure": {"cell": {"a": 5.364, "c": 8.656}, "sites": [["Bi", "2c", "1/3", "2/3", 0.25], ["Mg", "2b", 0, 0, 0], ["Ir", "2d", "2/3", "1/3", 0.25], ["O", "12i", 0.0348, 0.3609, 0.6282]], "relaxed_in": "r²SCAN", "starting_structure": "a calculated one from the Alexandria database"}, "ground_state": {"method": "r²SCAN", "program": "dft", "energy_above_hull_meV_per_atom": 67, "magnetic_order": "antiferromagnetic"}, "notes_on_the_results": {"notes": ["Those differ slightly, which adds to the error of any difference between the runs, and can by itself fail a check.", "For one entry of the Born tensor of the site Ir, r²SCAN gives 11.83 e and HSE06 gives 15.90 e. So large a difference is rare in our runs, and either calculation's Born charges may be far off, as may any figure that rests on them.", "The field's first k-mesh was too coarse, so HSE06's response is from a finer one.", "Where the gap without exact exchange is narrow or closed, as it is here, HSE06's electronic permittivity can be far off. In our test on PbS, as HSE06 relaxed it, it was 24% too low.", "Spin–orbit coupling may invert the bands, and these values, which leave it out, could then be far off.", "The remaining notes are on the crystal's structure and ground state.", "Without a U, the gap in r²SCAN of a compound with moments on an open d shell can be several times too narrow."]}, "run_times": {"this_property": ["HSE06 single point (18 atoms, 48 k-points, spin-polarised): 79 s on 16 vCPUs (Intel Xeon).", "HSE06 DFPT permittivity and Born charges with their ground state (18 atoms, 48 k-points, 4×4×4 k-mesh for the field's response in a reduced basis, 18-point k-mesh for the exact exchange in that response, spin-polarised): 55 min on 32 vCPUs (Intel Xeon).", "HSE06 DFPT permittivity and Born charges with their ground state (18 atoms, 196 k-points, further k-points of its own for the field's response, spin-polarised): 59 min on 32 vCPUs (Intel Xeon).", "Together these used 61 vCPU-hours."]}}